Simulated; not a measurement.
{"formula": "FeAl2", "space_group": "Fddd", "property": "lattice thermal conductivity", "of": {"temperature_K": 600}, "method": {"name": "the phonons' Boltzmann equation with three-phonon, four-phonon and isotope scattering but none by spins, and wave-like tunnelling between branches, on forces from r²SCAN", "program": "The DFT code, phono3py 4.13 and FourPhonon 1.3, with our own scripts for the force constants", "known_error": "In our test of r²SCAN near 300 K on 44 crystals that are bonded in three dimensions, it lay typically 13% above single crystals' measured values and 50% above polycrystals', and one in ten was off by a factor of 2. None of those was a metal or a magnet, or held hydrogen."}, "notes": ["The conductivity is a mean over directions, for the perfect lattice as it is at 0 K, whether or not that survives to this temperature.", "The forces are those of the antiferromagnetic state that was calculated, at 0 K. Heat that the spins carry is left out, and so is their scattering of phonons. That scattering would lower the lattice's part, above all where the spins are disordered. In our test at 300 K, MnF₂, MnO and MnTe, and NiO and Fe₂O₃ with a U, came out at 0.7 to 1.4 times their measured conductivities, but Cr₂O₃ at 3.4 times.", "The strongest bonds set the cubic forces' share, which says little of a loosely held atom.", "The carriers' medians are weighted by the heat that each mode carries, and that of the free path needn't be the product of the other two. These medians follow whichever modes still carry the heat, so more scattering can raise them.", "Branches are counted from the lowest at each wavevector.", "The phonons' mesh has 2,156 wavevectors, and a listed mode's share of the heat is that of all its equivalent wavevectors together. The modes nearest Γ also stand for the longer waves that the mesh misses, so their shares, and those of the lowest frequencies, depend on the mesh.", "Tunnelling between branches is in the conductivity, and is left out of the shares of the heat and of the medians.", "The grains' walls are taken to scatter every phonon. The values by axis within one grain have the bulk crystal's tunnelling.", "The heat capacity and the diffusivity too are the vibrations' alone.", "Wavevectors q are in the reciprocal axes of the conventional cell.", "The remaining notes are on the crystal's structure and ground state.", "r²SCAN puts the magnetic metals Cr, Fe and Co too low in energy beside many of their compounds, so one that has been made can seem unstable, most of all where that element is among its competing phases.", "In an intermetallic compound, boride, carbide or silicide of a transition metal, the gap in r²SCAN can be too wide as well as too narrow.", "r²SCAN can choose the wrong magnetic order, or give one to a crystal that really has none."], "caution": "Some of these results are doubtful; see the notes after them.", "structure": {"origin_choice": 2, "cell": {"a": 4.653, "b": 7.807, "c": 8.612}, "sites": [["Fe", "8a", 0.125, 0.125, 0.125], ["Al", "16f", 0.125, 0.4511, 0.125]], "relaxed_in": "r²SCAN", "starting_structure": "a calculated one from the Alexandria database"}, "values": {"conductivity_W_per_m_K": 7.4, "conductivity_by_axis_W_per_m_K": {"a": 7.3, "b": 7.0, "c": 7.9}, "isotopically_pure_conductivity_W_per_m_K": 7.4, "conductivity_in_100_nm_grains_W_per_m_K": 6.3, "conductivity_by_axis_within_one_100_nm_grain_W_per_m_K": {"a": 6.3, "b": 6.0, "c": 6.7}, "frequency_below_which_heat_is_carried_in_100_nm_grains_cm-1": {"50%": 146, "90%": 320}, "percent_of_heat_by_the_lowest_three_branches_in_100_nm_grains": 63, "lattice_thermal_diffusivity_mm2_per_s": 2.4, "isochoric_heat_capacity_MJ_per_m3_K": 3.05, "heat_carriers": {"median_free_path_nm": 8.1, "median_speed_km_per_s": 3.6, "median_lifetime_ps": 2.1, "percent_of_heat_capacity_that_carries_half_the_heat": 3.7}, "frequency_below_which_heat_is_carried_cm-1": {"50%": 136, "90%": 304}, "percent_of_heat_by_frequency_cm-1": {"0 to 50": 12, "50 to 100": 23, "100 to 150": 23, "150 to 200": 16, "200 to 250": 12, "250 to 300": 4, "300 to 350": 4, "350 to 400": 3, "over 400": 3}, "percent_of_heat_by_branch": {"1": 21, "2": 22, "3": 24, "4": 6, "5": 4, "6": 3, "7 to 18": 19}, "modes_that_carry_the_most_heat": [{"branch": 3, "at": "q = (0, 1/7, 1/7)", "equivalent_wavevectors": 4, "frequency_cm-1": 52, "speed_km_per_s": 6.3, "lifetime_ps": 18, "percent_of_heat": 1.5}, {"branch": 3, "at": "q = (1/11, 1/7, 1/7)", "equivalent_wavevectors": 8, "frequency_cm-1": 68, "speed_km_per_s": 6.5, "lifetime_ps": 7.8, "percent_of_heat": 1.3}, {"branch": 3, "at": "q = (0, 0, 1/7)", "equivalent_wavevectors": 2, "frequency_cm-1": 44, "speed_km_per_s": 7.9, "lifetime_ps": 16, "percent_of_heat": 1.1}, {"branch": 1, "at": "q = (0, 1/7, 0)", "equivalent_wavevectors": 2, "frequency_cm-1": 20, "speed_km_per_s": 3.3, "lifetime_ps": 79, "percent_of_heat": 1.1}, {"branch": 3, "at": "q = (1/11, 0, 0)", "equivalent_wavevectors": 2, "frequency_cm-1": 49, "speed_km_per_s": 7.3, "lifetime_ps": 14, "percent_of_heat": 1.0}, {"branch": 1, "at": "q = (0, 0, 1/7)", "equivalent_wavevectors": 2, "frequency_cm-1": 18, "speed_km_per_s": 3.1, "lifetime_ps": 87, "percent_of_heat": 1.0}, {"branch": 3, "at": "q = (1/11, 0, 1/7)", "equivalent_wavevectors": 4, "frequency_cm-1": 61, "speed_km_per_s": 6.8, "lifetime_ps": 8.8, "percent_of_heat": 0.9}, {"branch": 1, "at": "q = (1/11, 1/7, 1/7)", "equivalent_wavevectors": 8, "frequency_cm-1": 46, "speed_km_per_s": 4.3, "lifetime_ps": 10, "percent_of_heat": 0.8}], "heat_capacity_weighted_anharmonic_linewidth_percent_of_frequency": 1.8, "cubic_forces_at_classical_thermal_displacements_percent_of_harmonic": 18, "four_phonon_percent_of_heat_carrying_phonons_scattering": 10, "tunnelling_percent_of_conductivity": 6}, "ground_state": {"method": "r²SCAN", "program": "dft", "energy_above_hull_meV_per_atom": 31, "magnetic_order": "antiferromagnetic"}, "notes_on_the_results": {"notes": ["The force constants were fitted to the forces in 156 randomly displaced supercells, without the long-range forces of Born charges, which couldn't be calculated.", "The conductivity would be 11% higher without four-phonon scattering, and unchanged in the relaxation-time approximation.", "Our own correction for the longest sound waves, which phono3py's mesh samples poorly, gives 6% of the conductivity.", "Tunnelling isn't calculated again for the mean values without four-phonon scattering, with one isotope of each element and in grains, but is held at 0.44 W/(m K).", "By the fitted force constants, the lowest optical mode at Γ is 134 cm⁻¹, with 81% of its kinetic energy on Al and 19% on Fe; and the lowest mode of the waves that double the cell, at the zone-boundary point q = (0, 0, 1), is 90 cm⁻¹, with 63% of its kinetic energy on Al and 37% on Fe.", "A separate calculation of its harmonic spectrum, by frozen waves, found no imaginary mode at its own wavevectors.", "The remaining notes are on the crystal's structure and ground state.", "The crystal lies 31 meV per atom above another structure of this formula, one built by analogy with a form of RuAl₂, in space group I4/mmm."]}, "run_times": {"this_property": ["Drawing of randomly displaced supercells: 1 s on 4 vCPUs (AMD EPYC).", "r²SCAN single point, 106 runs (spin-polarised): from 8 s (24 atoms, 24 k-points) to 58 s (30 atoms, 24 k-points) on 16 vCPUs (AMD EPYC), summing to 27 min.", "r²SCAN single point, 54 runs (spin-polarised): from 17 s (18 atoms, 18 k-points) to 38 s (24 atoms, 18 k-points) on 4 vCPUs (AMD EPYC), summing to 22 min.", "PBEsol+U single point, 9 runs (6 atoms, spin-polarised): from 6 s (5×5×5 k-mesh) to 29 s (1,215 k-points) on 4 vCPUs (AMD EPYC), summing to 1.7 min.", "PBEsol+U search for the lowest filling of the orbitals, 2 runs (6 atoms, 32 k-points, spin-polarised, light settings): 4 to 5 s each on 4 vCPUs (AMD EPYC).", "PBEsol+U relaxation (6 atoms, 8×8×8 k-mesh, spin-polarised, 6 steps): 11 s on 16 vCPUs (AMD EPYC).", "PBEsol+U single point with band energies, 3 runs (6 atoms, 1,215 k-points, spin-polarised): from 19 s (bands at 428 k-points) to 23 s (bands at 705 k-points) on 16 vCPUs (AMD EPYC), summing to 64 s.", "PBEsol+U single point with band energies, 2 runs (6 atoms, 1,215 k-points, spin-polarised): 20 s (bands at 22 k-points) and 22 s (bands at 15 k-points) on 4 vCPUs (AMD EPYC).", "phono3py and FourPhonon, phonon Boltzmann transport with three-phonon scattering and randomly sampled four-phonon processes, after a fit of force constants to given forces (6 atoms, 2,156 three-phonon q-points): 5.8 min on 16 vCPUs (AMD EPYC).", "Together these used 11 vCPU-hours."]}}